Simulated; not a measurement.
{"material": "amorphous Zr₇₈Ta₂₂ oxide", "nominal_atomic_percent": {"O": 67.85, "Ta": 7.07, "Zr": 25.08}, "how_its_cells_were_made": "The learned potential PET-MAD-S 1.6 cooled 6 melts of about 100 atoms (starting temperature 3500 to 4000 K) at 77 to 88 K/ps, with its pressure corrected to DFT's, to 45% of their starting temperature, and then to 300 K in a few ps. VASP, in r²SCAN+rVV10 without spin, then relaxed each glass's atoms and volume at 0 K. Springs kept the hot anions from pairing. So fast a quench leaves more disorder than a real glass has, and the composition may really crystallise or unmix.", "cell": "Number 4 of 6. One cell's values scatter about the glass's.", "atoms_in_the_cell": {"O": 65, "Ta": 6, "Zr": 25}, "structure": {"method": "A learned potential's quench, last relaxed in r²SCAN+rVV10 by our DFT code.", "cubic_cell_side_angstrom": 10.508, "positions_angstrom": {"O": [[6.95, 9.14, 9.12], [8.23, 9.18, 2.33], [8.99, 3.2, 4.75], [5.23, 3.92, 6.0], [2.21, 1.03, 10.46], [8.9, 8.23, 4.55], [4.23, 9.82, 10.16], [8.17, 6.01, 7.94], [3.52, 8.63, 2.18], [5.77, 6.92, 8.19], [0.75, 7.13, 5.15], [6.98, 1.52, 6.28], [0.08, 0.68, 4.27], [2.25, 9.72, 4.96], [0.14, 6.47, 8.86], [6.65, 2.94, 3.42], [9.18, 4.16, 10.27], [0.33, 9.89, 1.6], [1.7, 0.91, 8.02], [4.38, 8.89, 7.46], [10.04, 1.77, 10.13], [8.78, 2.55, 1.81], [5.8, 8.05, 0.73], [1.07, 3.93, 9.08], [3.26, 3.01, 8.52], [2.01, 8.22, 10.43], [2.83, 6.34, 3.48], [1.71, 4.06, 4.04], [9.12, 5.81, 4.05], [7.54, 5.3, 2.11], [4.49, 0.91, 7.85], [2.17, 4.64, 6.57], [4.08, 6.27, 0.46], [10.3, 2.71, 7.22], [0.17, 7.25, 2.13], [8.39, 0.87, 8.27], [2.95, 6.56, 8.58], [6.7, 7.46, 3.17], [6.17, 1.13, 9.59], [8.96, 7.1, 0.25], [6.8, 9.15, 6.12], [6.88, 6.35, 5.86], [10.15, 5.39, 6.53], [10.05, 9.06, 9.46], [4.93, 1.29, 1.24], [10.1, 0.01, 6.66], [3.47, 3.41, 0.66], [5.04, 8.31, 4.55], [4.02, 6.39, 5.98], [5.06, 4.58, 9.03], [1.6, 8.7, 7.11], [8.1, 0.37, 4.21], [5.86, 10.15, 2.92], [10.22, 4.55, 2.3], [4.58, 0.47, 5.33], [1.39, 5.48, 0.54], [9.42, 8.03, 6.98], [2.78, 0.6, 2.72], [2.31, 1.91, 5.84], [3.94, 2.78, 3.81], [7.96, 0.53, 0.75], [6.49, 3.38, 0.51], [7.71, 3.5, 8.19], [0.68, 2.08, 2.13], [4.91, 5.06, 3.03]], "Ta": [[7.09, 9.19, 4.09], [1.77, 2.94, 7.36], [8.82, 6.6, 5.87], [8.44, 3.94, 3.04], [0.53, 7.12, 0.17], [5.35, 7.63, 6.38]], "Zr": [[6.17, 10.14, 0.76], [8.5, 7.88, 8.91], [2.23, 9.96, 1.06], [3.9, 9.83, 3.76], [6.28, 4.85, 7.64], [3.0, 10.42, 6.82], [5.58, 2.24, 4.99], [4.45, 7.84, 9.6], [4.03, 1.56, 9.84], [8.51, 7.1, 2.31], [0.33, 3.42, 0.66], [0.29, 9.18, 5.4], [1.76, 1.98, 3.78], [8.99, 1.54, 5.86], [9.4, 0.52, 2.33], [7.9, 2.31, 10.13], [3.15, 4.81, 9.73], [9.56, 4.46, 8.33], [6.42, 0.16, 7.78], [10.33, 0.37, 8.73], [1.46, 6.67, 7.19], [4.76, 6.97, 2.28], [3.6, 4.79, 4.63], [5.14, 3.26, 1.88], [0.87, 5.86, 3.49]]}}, "density": {"method": "The volume that VASP's r²SCAN+rVV10 gave after the learned potential's quench.", "known_error": "It was 4% from the measured density (root mean square) in 45 oxide glasses and dense films.", "g_per_cm3": 6.31}, "thermal_conductivity": {"method": "Calculated by the harmonic theory of Allen and Feldman, in r²SCAN+rVV10 without spin, by our plane-wave PAW DFT code. That relaxed the cell's atoms again at its volume, to 0.003 eV/Å, and found its force constants by perturbation theory, at 500 eV and Γ. They were interpolated to 4×4×4 wavevectors, with the long-ranged forces of the Born charges. A mode's diffusivity sums its couplings to the others by the heat flux, and we gave that sum's delta function a Gaussian's standard deviation of 1.2 meV, which is four spacings of the lower half of the modes. The modes have Bose–Einstein statistics, and the structure is frozen at every temperature. Anharmonicity, the long free paths of sound waves, any electrons' heat and a film's interfaces are left out.", "known_error": "It usually reads low, and it failed its check on films. For about 55 bulk oxide glasses at room temperature, it gave a median 0.8 of the measured value, and 0.65 to 1.1 for eight in ten. About a quarter of those were measured as diffusivities, which we multiplied by our own heat capacities. For 19 oxide and nitride films the median was 0.8 too, but that range was 0.5 to 1.6, and it predicted the changes between one laboratory's films no better than assuming none. In–Zn and In–Ga–Zn oxides read 0.45 to 0.75, and no oxide of Hf or Zr could be checked. Other temperatures are nearly unchecked, and the cold values can be much lower still, as Si₃N₄'s was at 100 K.", "cautions": ["Some of these results are doubtful; see the notes after them."], "at_300_k_w_per_m_k": 1.02, "along_x_y_and_z_at_300_k_w_per_m_k": [1.01, 1.03, 1.02], "by_temperature_w_per_m_k": {"100 K": 0.505, "150 K": 0.707, "200 K": 0.85, "250 K": 0.95, "300 K": 1.02, "400 K": 1.11, "500 K": 1.15, "600 K": 1.18}, "notes_on_the_results": {"cautions": ["In this cell, some interpolated modes away from Γ are imaginary, and are left out."]}}, "dielectric_response": {"method": "Perturbation theory in r²SCAN+rVV10 by our DFT code, on a shifted 2×2×2 mesh, with the ions' part from the harmonic modes at Γ. One soft mode can dominate that part in a cell.", "known_error": "These weren't themselves checked against measurements. In 356 oxide cells both constants were a median 2% above those of a method in VASP, whose static constant erred by about 25% against measured oxides. That one was 1.6 to 1.8 times too high for five of nine films with much La or Zr, and only 0.4 to 0.6 of the four highest measured constants, those of Nb₂O₅, SrTa₂O₆, LaLuO₃ and a bismuth borate.", "electronic_dielectric_constant": 4.89, "static_dielectric_constant": 27.4, "mean_born_charges_e": {"O": -2.61, "Ta": 6.01, "Zr": 5.33}}, "run_times": ["r²SCAN+rVV10 relaxation, perturbation theory with a field and Allen–Feldman sums in our DFT code (96 atoms): 479 s on 16 vCPUs (AMD EPYC)."]}